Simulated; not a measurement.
{"formula": "Li2C2O4", "space_group": "P2_1/c", "property": "lattice thermal conductivity", "of": {"temperature_K": 300}, "method": {"name": "the phonons' Boltzmann equation with three-phonon, four-phonon and isotope scattering, and wave-like tunnelling between branches, on forces from r²SCAN", "program": "The DFT code, phono3py 4.13 and FourPhonon 1.3, with our own scripts for the force constants", "known_error": "In our tests near 300 K, some in PBEsol, crystals that were too anharmonic for this method or had imaginary modes came out at 0.3 to 4 times the measured value."}, "notes": ["The crystal is taken as perfectly ordered, and any mixing of its elements on one kind of site, as in a solid solution, would usually lower the conductivity, and greatly if their masses differ widely.", "An element's sites are numbered in the order in which the structure lists them.", "Wavevectors q are in the reciprocal axes of the conventional cell.", "The remaining notes are on the crystal's structure and ground state.", "The gap in r²SCAN is typically 20 to 30% too narrow, by our tests."], "caution": "Some of these results are doubtful; see the notes after them.", "values": {"conductivity_W_per_m_K": null}, "structure": {"cell": {"a": 3.327, "b": 5.145, "c": 9.304, "beta": 104.84}, "sites": [["Li", "4e", 0.1396, 0.0226, 0.2097], ["C", "4e", 0.4037, 0.1343, 0.5096], ["O", "4e", 0.1514, 0.2252, 0.3976], ["O", "4e", 0.5126, 0.2354, 0.6368]], "relaxed_in": "r²SCAN", "starting_structure": "a calculated one from the Materials Project"}, "ground_state": {"method": "r²SCAN", "program": "dft", "energy_above_hull_meV_per_atom": 59, "magnetic_order": "none"}, "notes_on_the_results": {"notes": ["The conductivity isn't settled, since the calculation gives its phonons a mean width of 10.0% of their frequencies, which is too wide for the method, whose limit is 8%. That width may be the method's error, since the crystal has stiff bonds, with phonons up to 1773 cm⁻¹, and where such bonds swing, as in a molecular ion, this method can overstate four-phonon scattering. Without four-phonon scattering, whose calculated rates are unsure once they are so high, the mean width would be 5.1%. The fitted force constants give no imaginary phonon.", "The solution itself came to 1.61 W/(m K), as a mean over directions. That and the figures below may be far off, and count as no values. In our tests, crystals that were too anharmonic mostly came out at 0.4 to 0.9 times their measured conductivities, but CuI at 4 times. The force constants were fitted to the forces in 86 randomly displaced supercells, with Born charges found by perturbation theory with r²SCAN.", "By direction, the solution came to 1.07 W/(m K) along a, 1.76 along b and 1.77 along c, and its principal values are 0.96, 1.76 and 2.10. The lowest lies 18° from a.", "The heat capacity is 2.65 MJ/(m³ K). In displacements as large as classical thermal motion's, the cubic forces are 13% of the harmonic ones. The strongest bonds set that figure, which says little of a loosely held atom. Over all the modes, most of which carry little heat, the phonons' widths are on average 10.0% of their frequencies, and would be 5.1% without four-phonon scattering. Four-phonon collisions make 36% of the scattering of those that carry the heat.", "Half of the heat is carried by phonons below 84 cm⁻¹, and nine tenths below 353, in a spectrum that reaches 1773 and whose widest gap runs from 912 to 1342. Half is carried by free paths of over 2.4 nm, in modes that hold 1.9% of the heat capacity. Half is carried by phonons that are faster than 3.2 km/s, and half by those that live longer than 0.69 ps. These medians follow whichever modes still carry the heat, so more scattering can raise them. Those figures are of the mean over directions. In the worst one, half of the heat is carried by modes that hold 3.1% of the heat capacity, and the carriers' velocities have a median component that way of 1.8 km/s, and their lifetimes a median of 0.44 ps. In the best, those are 0.66%, 2.9 km/s and 0.79 ps.", "By frequency, in steps of 50 cm⁻¹ from zero, the shares of the heat are 25, 33, 15, 8, 3, 3, 2, 2 and 4%, with 4% above 450. By branch, counted from the lowest at each wavevector, the first 6 carry 16, 26, 16, 6, 4 and 2%, and the other 42 together 29%.", "These are the 8 modes with the largest shares of the heat on this mesh of 455 wavevectors, each with its number of equivalent wavevectors, its frequency, speed and lifetime, and their joint share: branch 2 at q = (1/13, 1/7, 0), ×4, 45 cm⁻¹, 5.6 km/s, 3.0 ps, 3.8%; branch 2 at q = (0, 1/7, 1/5), ×4, 57 cm⁻¹, 4.5 km/s, 4.6 ps, 3.7%; branch 3 at q = (1/13, 0, 0), ×2, 42 cm⁻¹, 8.1 km/s, 2.3 ps, 3.1%; branch 2 at q = (0, 0, 1/5), ×2, 23 cm⁻¹, 3.2 km/s, 16 ps, 3.1%; branch 3 at q = (1/13, 0, −1/5), ×2, 37 cm⁻¹, 6.5 km/s, 3.6 ps, 3.0%; branch 3 at q = (0, 1/7, 0), ×2, 60 cm⁻¹, 5.8 km/s, 2.5 ps, 2.1%; branch 1 at q = (0, 1/7, 1/5), ×4, 41 cm⁻¹, 3.4 km/s, 4.7 ps, 2.1%; branch 2 at q = (1/13, 1/7, −1/5), ×4, 42 cm⁻¹, 5.0 km/s, 1.6 ps, 1.4%. The modes nearest Γ also stand for the longer waves that the mesh misses, so their shares, and those of the lowest frequencies, depend on the mesh. The four-phonon rates are sampled at random, so the lifetime and share of a mode that is scattered mostly that way can be far off.", "It would be 54% higher without four-phonon scattering, 1% higher with one isotope of each element, and 1% lower by relaxation times, which treat every collision as resisting the flow. Tunnelling between modes gives 38% of it, or 0.61 W/(m K), which is left out of the shares of the heat above. Our own correction for the longest sound waves, which phono3py's mesh samples poorly, gives 8% of the conductivity. In grains of 100 nm, whose walls scatter every phonon, it is 1.54 W/(m K), or 96% as much. That includes 0.61 W/(m K) of tunnelling, which was calculated again with the walls' scattering added to the modes' widths. Of the heat in those grains, tunnelling aside, half is carried below 92 cm⁻¹ and nine tenths below 375, and the lowest three branches carry 56%. With tunnelling, the conductivity within such a grain is 1.04 W/(m K) along a, 1.69 along b and 1.66 along c. Tunnelling isn't calculated again for the mean values without four-phonon scattering and with one isotope of each element, but is held at 0.61 W/(m K).", "By the fitted force constants, the lowest optical mode at Γ is 67 cm⁻¹, moving the atoms mostly along b, with 60% of its kinetic energy on O (32% on O2 and 28% on O1), 22% on C and 17% on Li; and the lowest mode of the waves that double the cell, at q = (0, 0, 1/2), is 42 cm⁻¹, with 57% of its kinetic energy on O (28% on O2 and 28% on O1), 23% on Li and 20% on C. A mode can be low because its atoms are heavy, so these shares needn't show which atom is held most loosely.", "At 300 K its phonons are strongly damped. Heat then also shifts their frequencies, which is left out, and can change the value by a third or more. The widths and the four-phonon share may be too high, and the conductivity too low, since the crystal has stiff bonds, with phonons up to 1773 cm⁻¹, and where such bonds swing, as in a molecular ion, this method can overstate four-phonon scattering.", "A separate calculation of its harmonic spectrum, by frozen waves, found no imaginary mode at its own wavevectors."]}, "run_times": {"this_property": ["Drawing of randomly displaced supercells: 2 s on 4 vCPUs (AMD EPYC).", "r²SCAN single point, 32 runs: from 9 s (48 atoms, 2×2×2 k-mesh) to 15 s (80 atoms, 4 k-points) on 4 vCPUs (AMD EPYC), summing to 6.2 min.", "r²SCAN single point, 58 runs: from 5 s (64 atoms, 2×2×2 k-mesh) to 11 s (80 atoms, 2×2×2 k-mesh) on 16 vCPUs (AMD EPYC), summing to 7.0 min.", "r²SCAN DFPT permittivity and Born charges with their ground state (16 atoms, 60 k-points, further k-points of its own for the field's response): 11 s on 16 vCPUs (AMD EPYC).", "phono3py and FourPhonon, phonon Boltzmann transport with three-phonon scattering and randomly sampled four-phonon processes, after a fit of force constants to given forces (16 atoms, 455 three-phonon q-points): 5.2 min on 16 vCPUs (AMD EPYC).", "Together these used 3.7 vCPU-hours."]}}